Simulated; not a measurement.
{"formula": "SCl2", "space_group": "P2_12_12_1", "property": "spin–orbit splittings at the band edges", "method": {"name": "r²SCAN with spin–orbit coupling", "program": "dft", "known_error": "In our tests on 11 semiconductors with no atom heavier than tellurium, r²SCAN's split-off energies were typically 5% under the measured ones (in Carrier and Wei, arXiv:cond-mat/0403409), while its gaps are usually too narrow, and its spin splittings have had only one test against measurement (Sakano et al., arXiv:1205.3005)."}, "notes": ["The bands, and so the gap, were made self-consistent with spin–orbit coupling, with no atom moved.", "Coordinates of k are in the reciprocal axes of the conventional cell.", "The remaining notes are on the crystal's structure and ground state.", "In a crystal of molecules, the gap in r²SCAN+rVV10 was typically 35 to 45% narrower than by G₀W₀ in our tests."], "caution": "The crystal's structure or ground state is in some doubt; see the notes after the results.", "structure": {"cell": {"a": 3.935, "b": 9.08, "c": 16.913}, "sites": [["S", "4a", 0.1292, 0.2088, 0.3552], ["S", "4a", 0.2342, 0.3031, 0.8096], ["Cl", "4a", 0.0227, 0.52, 0.0917], ["Cl", "4a", 0.0288, 0.2974, 0.921], ["Cl", "4a", 0.0585, 0.4982, 0.7669], ["Cl", "4a", 0.0684, 0.8646, 0.0734]], "relaxed_in": "r²SCAN+rVV10", "starting_structure": "a calculated one from the Materials Project"}, "values": {"r²SCAN_gap_without_the_coupling_eV": 2.26, "r²SCAN_gap_with_the_coupling_eV": 2.26, "valence_top_at": "zone-boundary point k = (0.5, 0.5, 0)", "conduction_bottom_at": "Γ", "valence_spin_splitting_meV": 0, "conduction_spin_splitting_meV": 0, "conduction_spin_splitting_coefficient_α_eV_Å": "under 0.05"}, "ground_state": {"method": "r²SCAN+rVV10", "program": "dft", "energy_above_hull_meV_per_atom": 61, "magnetic_order": "none"}, "notes_on_the_results": {"notes": ["Without the coupling, the conduction edge at Γ has three levels within 49 meV. With it, the second pair of levels there lies 37 meV higher than the first, and the third 50 meV higher. The closest fit to one threefold level has a split-off energy of 2.2 meV. That doesn't count as a value, since unrelated levels can fit so small an energy by chance.", "Without the coupling, the valence edge isn't a threefold level that lies clear of the other bands, so it gets no split-off energy.", "Spins at the valence edge: the band's two branches lie within 1 meV of each other. At the zone-boundary point k = (0.5, 0.5, 0) the level is fourfold, or nearly, so no one linear coefficient describes it.", "Spins at the conduction edge: the band's two branches lie within 1 meV of each other. Near Γ they have no splitting that is linear in k, or one with a coefficient under 0.05 eV Å. The fit gives about 0.015, which is too small to be resolved here.", "The remaining notes are on the crystal's structure and ground state.", "The crystal's relaxation moved far from the starting structure."]}, "run_times": {"this_property": ["r²SCAN single point (24 atoms, 16 k-points): 13 s on 4 vCPUs (AMD EPYC).", "r²SCAN single point (24 atoms, 72 k-points): 15 s on 16 vCPUs (Intel Xeon).", "r²SCAN single point with band energies, 2 runs (24 atoms, 16 k-points): 17 s (bands at 25 k-points) and 24 s (bands at 43 k-points) on 16 vCPUs (Intel Xeon).", "r²SCAN+SOC single point with band energies (24 atoms, 16 k-points, with a search for the band edges over many further k-points): 68 s on 16 vCPUs (AMD EPYC).", "Together these used 34 vCPU-minutes."]}}